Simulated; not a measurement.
{"formula": "La6TeO12", "space_group": "R-3", "property": "electronic permittivity and Born charges", "method": {"name": "HSE06 perturbation theory, with the ions held, on the structure from r²SCAN", "program": "dft", "known_error": "In our tests of HSE06 on 19 crystals without moments, the electronic permittivity was typically 2% from the measured one, and at worst 35% too low."}, "notes": ["The indices and the reflectance, at normal incidence, hold well below the gap and above the vibrations, and the polarisability is by Clausius and Mossotti's relation. A single permittivity is a mean over directions, and the single index and the reflectance follow from the mean electronic permittivity. The principal indices are listed lowest first, and the birefringence is their spread.", "Tensors have x along a and y in the plane of a and b, and a Born tensor is that of the atom at its site's listed position, with a row for each direction of the field. An element's sites are numbered in the structure's order.", "The structure's stability wasn't tested in HSE06.", "The values leave out spin–orbit coupling.", "The remaining notes are on the crystal's structure and ground state.", "The gap in r²SCAN is typically 20 to 30% too narrow, by our tests."], "values": {"electronic_permittivity": 3.83, "refractive_index": 1.96, "principal_refractive_indices": [1.944, 1.962, 1.962], "birefringence": 0.017, "reflectance_below_the_gap": 0.105, "electronic_polarisability_Å3_per_formula_unit": 35.6, "electronic_permittivity_tensor": [[3.85, 0, 0], [0, 3.85, 0], [0, 0, 3.78]], "born_charges_e": [{"site": "La", "mean": 4.04, "tensor": [[4.47, 0.18, -0.36], [0.14, 3.61, 0.09], [-0.44, 0.22, 4.04]]}, {"site": "Te", "mean": 5.29, "tensor": [[5.66, -0.12, 0], [0.12, 5.66, 0], [0, 0, 4.57]]}, {"site": "O1", "mean": -2.68, "tensor": [[-2.85, -0.25, -0.09], [-0.25, -2.73, 0.11], [-0.12, 0.1, -2.46]]}, {"site": "O2", "mean": -2.24, "tensor": [[-1.93, 0.29, -0.18], [0.29, -2.45, 0.44], [-0.22, 0.54, -2.34]]}]}, "structure": {"cell": {"a": 10.354, "c": 9.928}, "sites": [["La", "18f", 0.0462, 0.2537, 0.649], ["Te", "3a", 0, 0, 0], ["O", "18f", 0.0364, 0.2278, 0.4049], ["O", "18f", 0.0415, 0.176, 0.8932]], "relaxed_in": "r²SCAN", "starting_structure": "a calculated one from the Open Quantum Materials Database"}, "ground_state": {"method": "r²SCAN", "program": "dft", "energy_above_hull_meV_per_atom": 0, "magnetic_order": "none"}, "run_times": {"this_property": ["HSE06 single point (19 atoms, 3×3×3 k-mesh): 18 s on 16 vCPUs (AMD EPYC).", "HSE06 DFPT permittivity and Born charges with their ground state (19 atoms, 3×3×3 k-mesh, further k-points of its own for the field's response): 52 s on 32 vCPUs (AMD EPYC).", "Together these used 33 vCPU-minutes."]}}